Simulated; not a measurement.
{"formula": "Ce2NiGa12", "space_group": "P4/nbm", "property": "Bader charges", "method": {"name": "r²SCAN, with Bader's analysis of the density", "program": "our DFT code", "known_error": "In our tests on over 100 crystals, our DFT code's and VASP's mean charges of an element differed by 0.01 e in the median, and by about 0.3 e at most, in perchlorates, where our DFT code's match a calculation with all the electrons."}, "notes": ["Sites are numbered by element in the order of the structure's list, and are given only where an element's atoms differ by 0.05 e or more.", "A Bader charge is not an oxidation state: in a salt it's usually smaller, and in an alloy it also counts how the atoms share the space.", "Our own script averages the atoms' charges, and gives any maximum of the density on a bond between two like atoms of a non-metal or metalloid to those atoms.", "Electrons between the atoms, as in an electride, count as an atom's unless the density has a maximum there.", "The remaining notes are on the crystal's structure and ground state.", "r²SCAN leaves the 4f electron of trivalent Ce at the Fermi level, which can make an insulator a metal. A partly filled 4f shell has several states in r²SCAN, and a calculation can end in one that is up to 0.1 eV per atom above the lowest.", "r²SCAN can give a metal moments that are too large, or that the real one lacks, and can choose the wrong order."], "caution": "The crystal's structure or ground state is in some doubt; see the notes after the results.", "values": {"mean_charges_e": {"Ce": 1.38, "Ni": -0.58, "Ga": -0.18}, "charges_of_unlike_sites_e": {"Ga1": -0.56, "Ga2": -0.43, "Ga3": 0.02, "Ga4": -0.07}, "mean_basin_volumes_Å3": {"Ce": 21.8, "Ni": 14.5, "Ga": 18.4}}, "structure": {"origin_choice": 2, "cell": {"a": 6.02, "c": 15.37}, "sites": [["Ce", "4h", 0.75, 0.25, 0.2432], ["Ni", "2c", 0.75, 0.25, 0], ["Ga", "4g", 0.25, 0.25, 0.1811], ["Ga", "4g", 0.25, 0.25, 0.3401], ["Ga", "8m", 0.0003, 0.9997, 0.0832], ["Ga", "8m", 0.0718, 0.9282, 0.5718]], "relaxed_in": "r²SCAN", "starting_structure": "a measured one from the Crystallography Open Database"}, "ground_state": {"method": "r²SCAN", "program": "our DFT code", "energy_above_hull_meV_per_atom": 0, "magnetic_order": "antiferromagnetic"}, "notes_on_the_results": {"notes": ["The remaining notes are on the crystal's structure and ground state.", "In its magnetic order, a distortion shifts atoms by up to 0.01 Å, which is averaged out in the structure that is given."]}, "run_times": {"this_property": ["Our DFT code, r²SCAN single point with Bader charges (60 atoms, 96 k-points, spin-polarised): 66 min on 16 vCPUs (AMD EPYC)."]}}